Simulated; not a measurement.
{"step": "SiH3OC(CF3)(CHC(CF3)(O))* → SiH2OC(CF3)(CHC(CF3)(O))* + H*", "face": "Ir(100)", "about": "Part of a network of reactions for the thermal atomic layer deposition of Ir on itself. The slab was cut from the crystal at rev-vdW-DF2's lattice (a = 3.859 Å), and is 7.7 Å thick, with its lowest 60% of atoms held. In rev-vdW-DF2 its surface energy is 22% above that of the lowest face that was tried, (111). In rev-vdW-DF2's tests of this slab with Cl, CO and an adatom, a finer k-mesh than the energies' moved an energy of adsorption by up to 0.009 eV (0.5%), a wider cell (where the site was the same) by 0.02 eV (0.9%), and more held layers by 0.06 eV (3.3%), where the percentages are of those energies' mean size. This face is as it was cut. A real clean Ir(100) takes on a denser, nearly hexagonal top layer, which many adsorbates undo, and which wasn't calculated.", "method": "Plane-wave PAW DFT in our DFT code. rev-vdW-DF2 made the structures and vibrations, from starts that learned potentials proposed, and r²SCAN+rVV10, optB88-vdW and RPBE are single points on those structures. optB88-vdW is close kin to rev-vdW-DF2, so their agreement shows little, and RPBE has no dispersion, so it binds large fragments too weakly. A star marks what is adsorbed. Each fragment is alone in its cell on a clean face, where a film that grows is crowded and rough. Energies are electronic, with no zero-point energy unless they say so. The slab is Ir125, with its lowest 75 atoms held, in a cell of 1.86 nm² by 27.5 Å, with a dipole correction. Its k-mesh is 2×2 shifted for structures and 3×3 shifted for energies, which are extrapolated from a Gaussian smearing of 0.2 eV. Each energy had a search for lower electronic states. rev-vdW-DF2's also tested for a magnet, and the other methods have spin only where it found one. Wavenumbers are with the slab held still, so by the reduced mass the stretch of a bond to one of its atoms is too low, by up to about half where that atom is much the lighter. Reactants and products are each at their lowest found, and apart, from runs that aren't among those timed here. For a metal complex that any cycle doses, a whole silane, H2, O2, O3 and N2O, that is only among the forms in which it lands from the gas. Free molecules and solids were relaxed in rev-vdW-DF2 too, in cells and meshes of their own, and each method has one cutoff for them and the slab. Atoms count as bonded within 1.22 times the sum of their covalent radii plus 0.1 Å, and hollows of different stacking aren't told apart.", "search": "The learned potential PET-MAD began 36 scans and 80 guesses with the bonds half made, and refined the lowest, which it also tried at 24 other places. Another learned potential climbed from 32 copies of the lowest tops. DFT tried 1 of the lowest paths, and a lower one may exist. Moves between sites and conformers are taken to be faster than the step. One calculator jumped between all these structures, which is the likely cause of any warning on its trajectory's energy.", "known_errors": ["Against 15 barriers of small molecules on Ru, Rh, Ir and NiAl, derived from measurements (three are those of functionals that match molecular beams, one of them RPBE), the mean absolute error was 0.41 eV (46% of the mean size) in rev-vdW-DF2, 0.50 (55%) in r²SCAN+rVV10, 0.35 (39%) in optB88-vdW and 0.16 (18%) in RPBE. On average rev-vdW-DF2 put the 7 from the gas 0.56 eV (77%) too low, the 5 splittings on the surface 0.29 eV (31%) too low and the 3 recombinations 0.28 eV (22%) too high. In rev-vdW-DF2, 29 differences between them of over 0.2 eV (0.87 on average) were 58% off, and 86% had the right sign. So rev-vdW-DF2 missed our pass mark (0.2 eV and 25%, with differences under 50% off and 85% right in sign). RPBE met it. Trends between faces are barely tested. No measured case had a halogen, a precursor or a large ligand, or was on Mo or a silicide.", "A random 162 steps were searched again on PET-MAD alone, about three times as hard and from another seed. In rev-vdW-DF2 its top was over 0.1 eV lower (about 14% of a typical barrier) in 24, and that much higher in 11. Only 10 of the lower ones were converged saddles that lead to the products, and those were at most 0.5 eV lower.", "As a test of the program alone, VASP made r²SCAN+rVV10 single points on the same structures for 1099 steps of smaller fragments without spin. Its barriers differed from our DFT code's by a mean 0.004 eV (0.6% of their mean size), and by at most 0.03."], "outcome": "On the lowest proposed path DFT found no saddle, and its start relaxed straight to the products. The top is no stationary point: DFT relaxed it with its reacting coordinates held where PET-MAD's path was highest, and with springs on any other bond within the adsorbate that was about to part. Its distances from the slab were held too, as a first relaxation slid away from that point or was otherwise unsound.", "in_rev-vdW-DF2": {"apart": {"H*": "H to 2 Ir", "SiH2OC(CF3)(CHC(CF3)(O))*": "O to 1 Ir; C to 1 Ir (×2); C to 2 Ir; Si to 2 Ir"}, "along_the_path": {"top": {"eV_against_the_top_on_the_structures_mesh": 0.0, "parting_Si7–H9_Å": 1.49, "bonded": "no bond to the slab"}, "after": {"eV_against_the_top_on_the_structures_mesh": -4.62, "parting_Si7–H9_Å": 2.95, "bonded": "O to 1 Ir; C to 1 Ir (×2); C to 2 Ir; Si to 2 Ir; H to 2 Ir (×2)"}}, "at_the_top": {"bonds_to_the_slab_Å": "none, and the nearest contact is 3.22 Å", "own_bonds_Å": {"O1–C2": 1.23, "C2–C3": 1.44, "C3–C5": 1.36, "C5–O6": 1.31, "O6–Si7": 1.73, "Si7–H8": 1.48, "Si7–H9": 1.49, "Si7–H10": 1.48, "C5–C11": 1.53, "C11–F12": 1.35, "C11–F13": 1.35, "C11–F14": 1.35, "C2–C15": 1.55, "C15–F16": 1.35, "C15–F17": 1.35, "C15–F18": 1.34}, "bader_charge_e": -0.08, "bader_charges_e": {"O1": -1.09, "C2": 0.96, "C3": -0.01, "C5": 0.7, "O6": -1.33, "Si7": 2.8, "C11": 1.77, "F12": -0.64, "F13": -0.61, "F14": -0.64, "C15": 1.75, "F16": -0.64, "F17": -0.64, "F18": -0.62}, "work_function_eV": {"clean": 5.81, "with_it": 5.72}, "largest_move_of_a_slab_atom_Å": 0.02, "wavenumbers_cm-1": "47i 7i 8 10 18 29 43 46 48 71 83 101 127 213 233 238 297 299 323 346 356 421 483 498 529 549 633 659 674 693 703 715 744 793 814 888 934 958 998 1059 1087 1100 1113 1120 1143 1206 1283 1433 1563 1672 2164 2198 2226 3144", "structure_Å": "O1 0.00 0.00 4.59; C2 1.13 -0.02 4.09; C3 1.88 -1.20 3.77; H4 2.87 -1.11 3.34; C5 1.41 -2.45 4.07; O6 0.26 -2.81 4.59; Si7 -1.17 -2.14 5.28; H8 -2.04 -1.50 4.27; H9 -1.80 -3.44 5.67; H10 -0.90 -1.38 6.52; C11 2.30 -3.68 3.86; F12 1.65 -4.61 3.12; F13 2.59 -4.25 5.05; F14 3.46 -3.38 3.25; C15 1.79 1.37 3.86; F16 2.97 1.28 3.22; F17 0.96 2.16 3.14; F18 2.01 1.97 5.04"}}, "notes": ["SiH3OC(CF3)(CHC(CF3)(O))* has no energy, as it relaxed to hfac* + SiH* + 2 H*.", "Whatever has over nine atoms other than H is in a wider cell than the rest. Each energy is taken against its own cell's clean slab.", "Past the top further bonds part, to give SiHOC(CF3)(CHC(CF3)(O))* + 2 H*, so the path doesn't end at the equation's products, and any backward rate follows only from detailed balance."], "doubts": ["Some of these results are doubtful; see the notes after them."], "notes_on_the_results": {"doubts": ["On PET-MAD the molecule broke as it landed in 61 of 112 tries, so it probably also has a faster way to split than this one."]}, "run_times": ["a search for a fragment's poses with the learned potential PET-MAD (143 atoms): 2,106 s on 16 vCPUs (Intel Xeon).", "a search for a step's saddles with the learned potential PET-MAD (143 atoms): 3,088 s on 16 vCPUs (AMD EPYC).", "rev-vdW-DF2 search for a saddle and its ends in our DFT code, with the learned potential PET-MAD choosing the steps (143 atoms): 3,434 s on 16 vCPUs (AMD EPYC).", "rev-vdW-DF2 relaxation of a slab in our DFT code (125 atoms): 186 s on 16 vCPUs (Intel Xeon).", "a run of our DFT code that needed more memory, 2 runs (125 to 143 atoms): 204 to 365 s each on 16 vCPUs (AMD EPYC, Intel Xeon).", "rev-vdW-DF2 single point on a slab in our DFT code, with a search for lower electronic states, 2 runs (125 to 143 atoms): 452 to 1,316 s each on 32 vCPUs (AMD EPYC, Intel Xeon).", "r²SCAN+rVV10 single point on a slab in our DFT code, with a search for lower electronic states, 2 runs (125 to 143 atoms): 524 to 1,468 s each on 16 vCPUs (AMD EPYC, Intel Xeon).", "optB88-vdW single point on a slab in our DFT code, with a search for lower electronic states, 2 runs (125 to 143 atoms): 178 to 710 s each on 16 vCPUs (AMD EPYC, Intel Xeon).", "RPBE single point on a slab in our DFT code, with a search for lower electronic states, 2 runs (125 to 143 atoms): 165 to 230 s each on 16 vCPUs (AMD EPYC, Intel Xeon).", "rev-vdW-DF2 single point on a slab in our DFT code, with a search for lower electronic states (125 atoms): 92 s on 16 vCPUs (AMD EPYC).", "searches for saddles and their ends with a learned potential, and not DFT (143 atoms): 5 s on one shared H100.", "rev-vdW-DF2 relaxation of a held top in our DFT code, with the learned potential PET-MAD choosing the steps (143 atoms): 237 s on 16 vCPUs (AMD EPYC).", "rev-vdW-DF2 force constants of an adsorbate by finite differences in our DFT code, 3 runs (143 atoms): 2,004 to 3,594 s each on 16 vCPUs (AMD EPYC, Intel Xeon)."]}